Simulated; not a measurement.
{"formula": "NdRhZn", "space_group": "Pnma", "property": "plasma frequency and Fermi velocity", "method": {"name": "r²SCAN", "program": "Our DFT code and BoltzTraP2 26.3.1", "known_error": "In our tests on 28 metals, its plasma frequencies missed the measured ones by 13% in the median and were mostly too high, most of all in the magnets Fe and FeSn, at 1.7 and 2.6 times the measured."}, "notes": ["BoltzTraP2 interpolated the bands from 1376 irreducible k-points. The sums over the Fermi surface are at 300 K, without spin–orbit coupling. The plasma frequency is Drude's, unscreened. All electrons are taken to have one mean free path λ, which isn't calculated. Correlations that make electrons heavier are left out.", "The remaining notes are on the crystal's structure and ground state.", "Nd is calculated as trivalent, with its 4f electrons held in the core, so their moment and levels are left out. Its PAW file is pslibrary's, regenerated with an added f projector that was set by agreement with VASP."], "values": {"plasma_frequency_eV": 2.98, "rms_fermi_velocity_1e5_m_per_s": 3.79, "resistivity_times_mean_free_path_1e-16_ohm_m2": 22.9, "lowest_plasma_frequency_eV": 2.26, "highest_plasma_frequency_eV": 3.73, "resistivity_times_mean_free_path_along_best_axis_1e-16_ohm_m2": 14.6, "resistivity_times_mean_free_path_along_worst_axis_1e-16_ohm_m2": 37.9}, "structure": {"cell": {"a": 7.253, "b": 4.01, "c": 16.387}, "sites": [["Nd", "4c", 0.0465, 0.25, 0.2169], ["Nd", "4c", 0.168, 0.25, 0.4398], ["Rh", "4c", 0.2408, 0.25, 0.0655], ["Rh", "4c", 0.2485, 0.25, 0.8144], ["Zn", "4c", 0.1261, 0.25, 0.6496], ["Zn", "4c", 0.4988, 0.25, 0.5601]], "relaxed_in": "r²SCAN", "starting_structure": "a calculated one from the Materials Project"}, "ground_state": {"method": "r²SCAN", "program": "our DFT code", "energy_above_hull_meV_per_atom": 0, "magnetic_order_without_4f_moments": "none"}, "notes_on_the_results": {"notes": ["The plasma frequency is 3.73 eV along b, 2.75 along a and 2.26 along c, with a root mean square of 2.98. On their own k-mesh, these sums have 0.47 states per eV and atom at the Fermi level.", "The resistivity times λ is 14.6 × 10⁻¹⁶ Ω m² along b, 27.7 along a and 37.9 along c, with a harmonic mean of 22.9."]}, "run_times": {"this_property": ["Our DFT code, r²SCAN single point with band energies, 10 runs (24 atoms, 100 k-points): from 34 s (bands at 42 k-points) to 1.8 min (bands at 688 k-points) on 16 vCPUs (AMD EPYC), summing to 13 min.", "BoltzTraP2, band interpolation and Boltzmann transport, 5 runs (24 atoms): from 3 s (12 bands, 42 irreducible k-points) to 15 s (13 bands, 1,376 irreducible k-points) on 4 vCPUs (AMD EPYC), summing to 30 s.", "Together these used 3.4 vCPU-hours."]}}